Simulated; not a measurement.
{"formula": "CaMnAs2O7", "space_group": "P2_1/c", "property": "orbital make-up of the electronic states", "method": {"name": "r²SCAN+U (U = 1.7 eV on Mn), with Löwdin's projections of the states", "program": "our DFT code", "known_error": "In our tests on eleven compounds of Cr to Ni, VASP's U, which acts on other orbitals than our DFT code's, gave the d states 1 to 9 points more of the valence edge, in one made the lowest empty state another band's, and moved the d states' centre up by up to 0.4 eV and the anion's p down by up to 0.6 in the five where those were compared, while another choice of orbitals often changes a share by 10 to 60% of itself."}, "notes": ["Our DFT code projects the states on free atoms' orbitals, made orthogonal by Löwdin's method, and our own script averages over energy, so counts and shares are approximate.", "A shell's centre is the mean energy of the middle 80% of its filled states, over all its element's atoms, and its marks are the means around their 10% and 90% points. Its count includes its share of the bonds, so a formally empty shell has one too.", "What a shell has below the lowest energy that is counted, as in the 2s bands of N, O and F, is left out, so its count can be short.", "Energies are from the valence-band top, and states are counted down to −12 eV, or −17 for As 4s. A shell may have gaps between its marks, so its centre is a mean and needn't be a level. Weight in a distant band can pull a mark far out, and the centre too.", "The U lowers the filled states of the shell that it acts on and raises the empty ones, so these figures depend on its size.", "The shares of the highest filled and the lowest empty state are means over any states that are degenerate with them. Those within 0.3 eV can differ, since a flatter band nearby can outweigh that state.", "The empty d shell of Ca is projected on for the shares, and not for the counts.", "The d shell of Ca is wide enough to take in part of the neighbours' states, so its weight in the filled states can be too high.", "The remaining notes are on the crystal's structure and ground state.", "In our tests on oxides of divalent Mn or Ni, the gap in r²SCAN with a U was mostly too narrow, by up to 1.8 eV.", "r²SCAN+U can choose the wrong magnetic order, or give one to a crystal that really has none."], "caution": "Some of these results are doubtful; see the notes after them.", "values": {"filled_shells": {"Mn 3d": {"electrons_per_atom": 5.1, "centre_eV": -2.27, "lower_mark_eV": -4.8, "upper_mark_eV": -0.4}, "As 4s": {"electrons_per_atom": 0.5, "centre_eV": -9.9, "lower_mark_eV": -10.9, "upper_mark_eV": -7.8}, "As 4p": {"electrons_per_atom": 1.2, "centre_eV": -6.03, "lower_mark_eV": -8.0, "upper_mark_eV": -3.7}, "O 2p": {"electrons_per_atom": 5.1, "centre_eV": -3.74, "lower_mark_eV": -7.1, "upper_mark_eV": -1.9}}, "shares_within_0.3_eV_of_the_valence_band_top_percent": {"Mn 3d": 56, "O 2p": 36, "As 4p": 1, "As 4s": 1, "the rest": 6}, "shares_within_0.3_eV_of_the_conduction_band_bottom_percent": {"As 4s": 21, "O 2p": 18, "Mn 3d": 1, "As 4p": 1, "the rest": 59}, "shares_of_the_highest_filled_state_percent": {"Mn 3d": 56, "O 2p": 36, "As 4p": 1, "As 4s": 1, "Ca 3d": 1, "the rest": 5}, "shares_of_the_lowest_empty_state_percent": {"As 4s": 20, "O 2p": 15, "Mn 3d": 1, "As 4p": 1, "the rest": 63}}, "structure": {"cell": {"a": 7.53, "b": 9.101, "c": 9.624, "beta": 112.33}, "sites": [["Ca", "4e", 0.2391, 0.0662, 0.0905], ["Mn", "4e", 0.3042, 0.0591, 0.6865], ["As", "4e", 0.0707, 0.7357, 0.7582], ["As", "4e", 0.4723, 0.7111, 0.0385], ["O", "4e", 0.0473, 0.6235, 0.6151], ["O", "4e", 0.1284, 0.2373, 0.7029], ["O", "4e", 0.1509, 0.5961, 0.2497], ["O", "4e", 0.2434, 0.6513, 0.9192], ["O", "4e", 0.3761, 0.214, 0.551], ["O", "4e", 0.4647, 0.6194, 0.6042], ["O", "4e", 0.4808, 0.0814, 0.33]], "relaxed_in": "r²SCAN+U (U = 1.7 eV on Mn)", "starting_structure": "a calculated one from the Materials Project"}, "ground_state": {"method": "r²SCAN+U", "program": "our DFT code", "energy_above_hull_meV_per_atom": 6, "magnetic_order": "antiferromagnetic"}, "notes_on_the_results": {"notes": ["The rest of the states lies in shells that aren't named, such as most elements' outer s, or in no orbital, as between the atoms. At the conduction-band bottom it is so large that the named shells are a poor description. Most metals' empty p shells aren't projected on, so their neighbours' counts and shares take in part of that weight.", "The remaining notes are on the crystal's structure and ground state.", "In rougher runs, whose k-points may differ, another magnetic order lies only 1.8 meV per Mn above the one that is given, and has a gap in r²SCAN+U that is about 0.3 eV narrower."]}, "run_times": {"this_property": ["Our DFT code, r²SCAN+U single point with density of states, 2 runs (88 atoms, 3×3×3 k-mesh, 144-point k-mesh for the density of states, spin-polarised): 20 to 23 min each on 16 vCPUs (AMD EPYC).", "Of these, the runs added for the analysis of the shells (methods run: r²SCAN+U) used 6.1 vCPU-hours.", "Of these, the runs added for the analysis of the band edges (methods run: r²SCAN+U) used 5.4 vCPU-hours.", "A calculation may also rest on runs that weren't added for it."]}}